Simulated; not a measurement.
{"formula": "Fe2IrB", "space_group": "Cmcm", "property": "Mössbauer parameters", "of": {"nucleus": "193Ir"}, "method": {"name": "r²SCAN", "program": "dft", "known_error": "These runs use the DFT code's usual PAW data, as the ground state did."}, "notes": ["The hyperfine field rests on the calculated magnetic order, leaves out its orbital and dipolar parts, which can be as large, and isn't given as a value. It has hardly been tested at this nucleus, and may be several times off.", "Spin–orbit coupling is left out, which can move the gradients at and beside Ir. In our tests it moved some heavy elements' by next to nothing, and Bi's in Bi₂Se₃ by over half.", "The gradients are those of the magnetic state, whose order, uneven filling of the orbitals or slight distortion can give a site a gradient or an asymmetry that the structure's symmetry forbids.", "The remaining notes are on the crystal's structure and ground state.", "r²SCAN puts the magnetic metals Cr, Fe and Co too low in energy beside many of their compounds, so one that has been made can seem unstable, most of all where that element is among its competing phases.", "r²SCAN can give a metal moments that are too large, or that the real one lacks, and can choose the wrong order."], "structure": {"cell": {"a": 2.843, "b": 8.631, "c": 7.011}, "sites": [["Fe", "8f", 0, 0.1435, 0.0608], ["Ir", "4c", 0, 0.4317, 0.25], ["B", "4c", 0, 0.7418, 0.25]], "relaxed_in": "r²SCAN", "starting_structure": "a calculated one from the Alexandria database"}, "values": {"sites": {"Ir": {"isomer_shift_mm_per_s": -0.01, "quadrupole_splitting_mm_per_s": -0.55, "Vzz_1e21_V_per_m2": -3.31, "asymmetry": 0.65, "Vzz_axis": "along c", "contact_hyperfine_field_T": null}}}, "ground_state": {"method": "r²SCAN", "program": "dft", "energy_above_hull_meV_per_atom": 50, "magnetic_order": "ferromagnetic"}, "notes_on_the_results": {"notes": ["The parameters are for atoms at rest. Velocities are for the γ ray of 73 keV. The splitting has the sign of eQVzz, for the ground level's tabulated quadrupole moment Q of +751 mb (Stone, IAEA, INDC(NDS)-0833, 2021).", "At Ir the calculation gives a contact hyperfine field of −94.9 T, counted as positive along the crystal's net spin moment.", "By Löwdin's projections in the DFT code, Ir's d orbitals hold 7.97 electrons, and dxy + dx²−y² − (dxz + dyz)/2 − dz² is −0.27, with z along the axis of Vzz. These counts move charge from anions to cations, so they compare only between sites with like neighbours, and to about 0.03 electron. A positive imbalance makes Vzz more positive, but uneven p orbitals, which aren't counted, often outweigh it.", "The isomer shift is against Ir metal, from the density at the nucleus by a straight line that is fitted to the measured shifts of 7 sites. So few sites make the known error itself unsure, and five of them are complex ions, which we calculated in salts of our own choice."]}, "run_times": {"this_property": ["r²SCAN single point with electric field gradients (8 atoms, 4,704 k-points, spin-polarised): 51 s on 16 vCPUs (Intel Xeon).", "r²SCAN single point with electric field gradients on a coarser k-mesh as a check (8 atoms, 2,160 k-points, spin-polarised): 3.8 min on 4 vCPUs (Intel Xeon).", "r²SCAN single point (8 atoms, 960 k-points, spin-polarised): 24 s on 16 vCPUs (AMD EPYC).", "Together these used 35 vCPU-minutes."]}}